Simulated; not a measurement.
{"formula": "Sr2GdNbO6", "space_group": "P2_1/c", "property": "effective masses", "method": {"name": "r²SCAN without spin–orbit coupling or phonons, as the bare bands' conductivity masses, averaged over each edge's carriers at 300 K", "program": "The DFT code and BoltzTraP2 26.3.1", "known_error": "We have no test on magnets or on bands as narrow as its holes', whose masses depend strongly on the functional, and whose real carriers often hop as small polarons."}, "notes": ["A carrier's mass is the harmonic mean over directions.", "The distance to the next band is the least at one k-point, among the states within 0.1 eV of the edge.", "A density-of-states mass is that of one band with both spins which would hold as many carriers.", "Spin–orbit coupling on its heavy atoms can change the masses markedly.", "The moments are held in their order, which a real crystal may have lost at 300 K. Another order, even of nearly the same energy, can halve or double a heavy mass.", "Coordinates of k are in the reciprocal axes of the conventional cell.", "The remaining notes are on the crystal's structure and ground state.", "In a wide-gap oxide of Ti, V, Nb, Ta, Mo or W, the gap in r²SCAN is typically 0 to 15% below the measured edge of absorption, by our tests.", "r²SCAN can choose the wrong magnetic order, or give one to a crystal that really has none."], "caution": "Some of these results are doubtful; see the notes after them.", "structure": {"cell": {"a": 5.83, "b": 5.935, "c": 10.116, "beta": 124.95}, "sites": [["Sr", "4e", 0.2592, 0.0407, 0.7494], ["Gd", "2a", 0, 0, 0], ["Nb", "2d", 0.5, 0, 0.5], ["O", "4e", 0.1809, 0.0283, 0.2678], ["O", "4e", 0.2696, 0.6927, 0.0438], ["O", "4e", 0.3593, 0.2255, 0.0488]], "relaxed_in": "r²SCAN", "starting_structure": "a calculated one from the Open Quantum Materials Database"}, "values": {"electron_mass_mₑ": 0.92, "electron_masses_by_direction_mₑ": {"along b": 0.78, "at 3° from a": 0.91, "at 3° from the normal to the ab plane": 1.1}, "electron_density_of_states_mass_mₑ": 0.56, "effective_density_of_conduction_states_at_300_K_per_cm3": 1.1e+19, "conduction_bottom_at": "Γ", "distance_to_the_next_conduction_band_of_its_spin_eV": 0.08, "distance_to_the_conduction_bottom_of_the_other_spin_eV": 0.15, "hole_mass_mₑ": 3.7, "hole_masses_by_direction_mₑ": {"at 2° from c": 3.2, "along b": 3.7, "at 2° from the normal to the bc plane": 4.3}, "hole_density_of_states_mass_mₑ": 3.9, "effective_density_of_valence_states_at_300_K_per_cm3": 1.9e+20, "valence_top_at": "Γ", "distance_to_the_next_valence_band_of_its_spin_eV": 0.0, "distance_to_the_valence_top_of_the_other_spin_eV": 0.22}, "ground_state": {"method": "r²SCAN", "program": "dft", "energy_above_hull_meV_per_atom": 0, "magnetic_order": "ferromagnetic", "kind_of_order_is_decided_in_this_method": false}, "notes_on_the_results": {"notes": ["HSE06 puts the valence top near k = (0.36, 0, −0.1), so the holes' masses may differ from these.", "The remaining notes are on the crystal's structure and ground state.", "Learned potentials relaxed some other structures of this formula and put them higher, and DFT didn't calculate them, so one may still be lower.", "The magnetic order is undecided, since the lowest states are too close to rank with confidence.", "The gap depends on the order: in r²SCAN and on the same k-points, another state, with opposed spins and no net moment, has a gap that is 0.17 eV wider."]}, "run_times": {"this_property": ["r²SCAN single point with band energies, 6 runs (20 atoms, 160 k-points, spin-polarised): from 31 s (bands at 63 k-points) to 67 s (bands at 320 k-points) on 16 vCPUs (AMD EPYC), summing to 5.0 min.", "BoltzTraP2, band interpolation and Boltzmann transport (20 atoms, 22 bands, 625 irreducible k-points): 52 s on 4 vCPUs (AMD EPYC).", "Together these used 84 vCPU-minutes."]}}